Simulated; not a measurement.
{"formula": "Sr3SnRuO7", "space_group": "I4mm", "property": "relaxed structure and formation energy", "method": {"name": "r²SCAN", "program": "dft", "known_error": "On oxides and halides in our tests, it missed measured formation enthalpies by 0.07 eV per atom and volumes by 1% on average. Its competing phases and elements may have used any of our builds. Put on one zero, their energies agreed within 0.13 meV per atom in nine of ten, but about one magnetic run in fifty ended in another state."}, "notes": ["A learned potential took the relaxation's first steps, and DFT finished it. No distortion of lower symmetry was looked for, except any that an order of spins or orbitals brings, so the crystal may be unstable against one.", "The values with spin–orbit coupling rest on a further run, with no atom moved and the spins started along c. All the others leave it out.", "The hull is built from a list of measured and predicted phases of these elements, in the same method. Most of those were relaxed by a learned potential and then loosely by DFT, which in a few left the potential's cell as it was.", "In our tests the cohesive energies of 22 transition metals missed by 0.4 eV per atom on average, and a compound carries its elements' errors in proportion.", "The states at the Fermi level are averaged over about 0.1 eV.", "A label such as Sr1 counts that element's sites, in the structure's order.", "Our list of phases has no other structure of this formula, so none was compared.", "Without a U, r²SCAN can turn an insulating oxide or halide with moments into a metal.", "The magnetic orders were compared without spin–orbit coupling, which is strong on Ru, and can change which is lowest.", "r²SCAN can give a metal moments that are too large, or that the real one lacks, and can choose the wrong order."], "caution": "Some of these results are doubtful; see the notes after them.", "values": {"formation_energy_eV_per_atom": -2.377, "energy_above_hull_meV_per_atom": 32, "cohesive_energy_eV_per_atom": 5.28, "band_gap_eV": 0.0, "states_at_fermi_level_per_eV_per_atom": 0.19, "unenhanced_sommerfeld_coefficient_mJ_per_K2_per_mol_of_atoms": 0.45, "density_g_per_cm3": 6.02, "volume_Å3_per_atom": 13.66, "magnetic_order": "ferromagnetic", "kind_of_order_is_decided_in_this_method": false, "net_moment_μB_per_formula_unit": 2.04, "formation_energy_with_spin_orbit_eV_per_atom": -2.376, "band_gap_with_spin_orbit_eV": 0.0, "states_at_fermi_level_with_spin_orbit_per_eV_per_atom": 0.18, "dimensions_of_bonding": 3, "is_polar": true, "nearest_neighbours_Å": {"Ru–O": 1.99, "Sn–O": 1.99, "Sr–O": 2.42}, "neighbours": {"Sr1": "9 O (1 at 2.43, 4 at 2.67 and 4 at 2.83 Å)", "Sr2": "12 O (4 at 2.79, 4 at 2.82 and 4 at 2.87 Å) [SrO₁₂ cuboctahedron]", "Sr3": "9 O (1 at 2.42, 4 at 2.73 and 4 at 2.83 Å)", "Sn": "6 O (4 at 1.99 and 2 at 2.07 Å) [SnO₆ octahedron]", "Ru": "6 O (5 at 1.99 and 1 at 2.02 Å) [RuO₆ octahedron]", "O1": "1 Ru at 1.99 Å and 5 Sr (1 at 2.42 and 4 at 2.83 Å)", "O2": "1 Ru at 2.02 Å, 1 Sn at 2.07 Å (Ru–O–Sn 180°) and 4 Sr at 2.82 Å", "O3": "1 Sn at 2.07 Å and 5 Sr (1 at 2.43 and 4 at 2.83 Å)", "O4": "2 Ru at 1.99 Å (178° apart) and 4 Sr (2 at 2.67 and 2 at 2.79 Å)", "O5": "2 Sn at 1.99 Å (178° apart) and 4 Sr (2 at 2.73 and 2 at 2.87 Å)"}, "shortest_distances_of_other_pairs_Å": {"Sr–Ru": 3.31, "Sr–Sn": 3.36, "Sr–Sr": 3.73, "Sn–Sn": 3.98, "Ru–Ru": 3.98}, "lowest_mixture_of_other_formulas": [{"formula": "Sr2RuO4", "space_group": "Cmce", "share_of_atoms": 0.583, "formation_energy_eV_per_atom": -2.356, "structure_is_by_analogy": true}, {"formula": "SrSnO3", "space_group": "Pnma", "share_of_atoms": 0.417, "formation_energy_eV_per_atom": -2.482, "structure_is_from": "the Materials Project"}], "energy_above_that_mixture_meV_per_atom": 32}, "structure": {"cell": {"a": 3.982, "c": 20.671}, "sites": [["Sr", "2a", 0, 0, 0], ["Sr", "2a", 0, 0, 0.1806], ["Sr", "2a", 0, 0, 0.3709], ["Sn", "2a", 0, 0, 0.7823], ["Ru", "2a", 0, 0, 0.5844], ["O", "2a", 0, 0, 0.4879], ["O", "2a", 0, 0, 0.6823], ["O", "2a", 0, 0, 0.8823], ["O", "4b", 0, 0.5, 0.086], ["O", "4b", 0, 0.5, 0.2804]], "relaxed_in": "r²SCAN", "before_relaxation": {"source": "a calculated one, made by putting other elements into a structure from the Materials Project or the Crystallography Open Database and relaxing it with the learned potential PET-OMat", "space_group": "I4mm", "cell": {"a": 4.021, "c": 20.899}, "sites": [["Sr", "2a", 0, 0, 0], ["Sr", "2a", 0, 0, 0.1807], ["Sr", "2a", 0, 0, 0.3716], ["Sn", "2a", 0, 0, 0.7825], ["Ru", "2a", 0, 0, 0.5843], ["O", "2a", 0, 0, 0.4881], ["O", "2a", 0, 0, 0.682], ["O", "2a", 0, 0, 0.8829], ["O", "4b", 0, 0.5, 0.0859], ["O", "4b", 0, 0.5, 0.2806]]}}, "notes_on_the_results": {"notes": ["Through its 9 O, Sr1 shares faces with 5 Sr and 4 Ru, edges with 4 Sr, and corners with 8 Sr and 1 Sn. Through its 12 O, Sr2 shares faces with 6 Sr, 4 Sn and 4 Ru, and corners with 12 Sr. Through its 9 O, Sr3 shares faces with 5 Sr and 4 Sn, edges with 4 Sr, and corners with 8 Sr and 1 Ru. Through its 6 O, Sn shares faces with 8 Sr, and corners with 1 Sr, 4 Sn (Sn–O–Sn 178°) and 1 Ru. Through its 6 O, Ru shares faces with 8 Sr, and corners with 1 Sr, 1 Sn and 4 Ru (Ru–O–Ru 178°).", "The formation energy is relative to fcc Sr (ferromagnetic in r²SCAN, unlike the real metal; the moments lower that metal by about 8 meV per Sr atom), grey Sn, hcp Ru and O₂ molecules.", "The magnetic order is undecided, since the lowest states are too close to rank with confidence."]}, "run_times": {"relaxation_and_ground_state": ["r²SCAN single point, 8 runs (12 atoms): from 12 s (243 k-points, light settings) to 26 s (100 k-points, spin-polarised, light settings) on 4 vCPUs, summing to 2.4 min.", "r²SCAN single point, 11 runs (spin-polarised): from 11 s (12 atoms, 576 k-points, light settings) to 4.2 min (48 atoms, 400 k-points) on 16 vCPUs (AMD EPYC), summing to 8.4 min.", "r²SCAN relaxation, 8 runs (spin-polarised): from 20 s (12 atoms, 675 k-points, 5 steps) to 10 min (48 atoms, 400 k-points, 5 steps) on 16 vCPUs (AMD EPYC), summing to 17 min.", "r²SCAN single point with band energies (12 atoms, 1,600 k-points, bands at 157 k-points, spin-polarised): 37 s on 16 vCPUs (AMD EPYC).", "r²SCAN single point with density of states (12 atoms, 144 k-points, 1,152-point k-mesh for the density of states, spin-polarised): 18 s on 16 vCPUs (AMD EPYC).", "r²SCAN+SOC single point with density of states (12 atoms, 144 k-points, 1,152-point k-mesh for the density of states): 36 s on 16 vCPUs (AMD EPYC).", "Together these used 7.4 vCPU-hours."]}}